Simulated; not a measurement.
{"formula": "Ho", "space_group": "P6_3/mmc", "property": "the elastic constants, and the bulk, shear and Young's moduli, in a hybrid", "method": {"name": "small strains in a hybrid, starting from the crystal as relaxed in B3LYP", "program": "dft", "run_in": "B3LYP", "by_quantity": ["elastic constant C₁₁, elastic constant C₁₂, elastic constant C₁₃, elastic constant C₃₃, elastic constant C₄₄, elastic constant C₆₆, isotropic Poisson's ratio, isotropic shear modulus, isotropic Young's modulus: B3LYP; perhaps far from converged in the k-mesh"], "in_general": "The crystal is strained slightly along each independent direction, in the hybrid that relaxed it and its own magnetic order. Each cell's atoms are relaxed on a coarse k-mesh, and r²SCAN's change of stress on a fine one corrects for that, except in a magnetic or correlated insulator, or where a strain nearly closes r²SCAN's gap. The moduli are Hill's means at 0 K. The DFT code relaxes the crystal and each strained cell's atoms, and gives the stresses. Our own scripts combine them and fit the constants.", "caveats": ["A hybrid's shear constants of a metal may be far from converged on this k-mesh, and any instability may be the mesh's. In one test in PBE0, C₁₁ − C₁₂ ran from −29 to +86 GPa over five meshes.", "Those differ slightly, which adds to the error of any difference between the runs, and can by itself fail a check.", "Our PAW files hold the 4f electrons of Ho in the core, as those of a trivalent ion, so its 4f moments and levels are left out unless a method treats that shell by name."]}, "caution": "Some of these results are doubtful; see the notes after them.", "values": {"bulk_modulus_in_GPa": 42, "shear_modulus_in_GPa": 27, "Young's_modulus_in_GPa": 67}, "structure": {"cell": {"a": 3.632, "c": 5.676}, "sites": [["Ho", "2c", "1/3", "2/3", 0.25]], "relaxed_in": "B3LYP", "starting_structure": "a measured one from the Crystallography Open Database"}, "notes_on_the_results": {"notes": ["The DFT code strained the relaxed crystal in B3LYP. Its largest moment is 0.20 μB. Its stresses are corrected for a coarse k-mesh by runs of r²SCAN. r²SCAN has next to no gap there, so that correction is rough. With unscreened exchange a metal's shear constants may be further off. In our tests of HSE06 on six metals, a third fewer k-points along each axis of the coarse mesh moved the bulk modulus by up to 1% and the shear modulus by up to 17%. None of the six had moments, and a magnet's moduli may move more.", "Elastic constants in GPa (atoms relaxed under strains of about 2%, x along a and y in the plane of a and b, averaged over magnetic domains): C₁₁ = 85.3, C₁₂ = 27.1, C₁₃ = 21.1, C₃₃ = 69.2, C₄₄ = 25.7.", "A polycrystal, by Hill's mean: bulk modulus 41.7 GPa, shear modulus 27.4 GPa, Young's modulus 67.4 GPa, Poisson's ratio 0.23.", "Held at the hybrid's lattice and not its own, and with its atoms relaxed, r²SCAN gives a bulk modulus of 39.4 GPa and a shear modulus of 28.0 GPa."], "on_the_method": {"caveats": ["The DFT code strained the relaxed crystal in B3LYP. Its largest moment is 0.20 μB. Its stresses are corrected for a coarse k-mesh by runs of r²SCAN.", "r²SCAN has next to no gap there, so that correction is rough. With unscreened exchange a metal's shear constants may be further off. In our tests of HSE06 on six metals, a third fewer k-points along each axis of the coarse mesh moved the bulk modulus by up to 1% and the shear modulus by up to 17%."]}}, "run_times": {"this_calculation": ["r²SCAN relaxation in a fixed cell for the elastic constants, 7 runs (4 atoms, 2,800 k-points, spin-polarised): from 31 s (1 step) to 5.0 min (4 steps) on 16 vCPUs, summing to 15 min.", "B3LYP relaxation in a fixed cell for the elastic constants, 5 runs (4 atoms, 225 k-points, spin-polarised): from 4.0 min to 17 min (both of those: 4 steps) on 16 vCPUs, summing to 59 min.", "r²SCAN single point for the elastic constants, 5 runs (4 atoms, 225 k-points, spin-polarised): 20 to 28 s each on 4 vCPUs (AMD EPYC), summing to 2.1 min.", "r²SCAN single point for the elastic constants, 6 runs (4 atoms, 2,800 k-points, spin-polarised): 32 to 59 s each on 16 vCPUs, summing to 4.0 min.", "B3LYP single point for the elastic constants, unfinished (4 atoms, 432 k-points, spin-polarised): 5.0 h on 16 vCPUs (AMD EPYC).", "Together these used 101 vCPU-hours."]}}